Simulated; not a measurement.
{"formula": "Li4AuI5", "space_group": "R3m", "property": "electric field gradients and quadrupole couplings", "method": {"name": "r²SCAN+rVV10", "program": "dft", "known_error": "These runs use's own PAW data, which differ from the ground state's."}, "notes": ["The gradients are for atoms at rest. Vzz is the tensor's principal value of largest size. A coupling is the size of eQVzz/h, for the isotope's tabulated quadrupole moment Q (Stone, IAEA, INDC(NDS)-0833, 2021). A site's number counts its element's sites in the structure's order.", "Spin–orbit coupling is left out, which can move the gradients at and beside Au and I. In our tests it moved some heavy elements' by next to nothing, and Bi's in Bi₂Se₃ by over half.", "The remaining notes are on the crystal's structure and ground state.", "In our tests on compounds of Rh, Ir, Pd, Pt or Au with oxygen or a halogen, the gap in r²SCAN+rVV10 was typically 30 to 50% narrower than HSE06's, which may itself be too wide.", "With spin–orbit coupling a gap in r²SCAN+rVV10 is usually too narrow, so it needn't be nearer the real one than the gap without."], "values": {"sites": {"Li1": {"Vzz_1e21_V_per_m2": 0.0}, "Li2": {"Vzz_1e21_V_per_m2": 0.009, "asymmetry": 0.0, "isotope": "7Li", "quadrupole_coupling_size_MHz": 0.0091, "highest_NQR_line_MHz": 0.0045}, "Li3": {"Vzz_1e21_V_per_m2": 0.009, "asymmetry": 0.0, "isotope": "7Li", "quadrupole_coupling_size_MHz": 0.0086, "highest_NQR_line_MHz": 0.0043}, "Li4": {"Vzz_1e21_V_per_m2": 0.0}, "Au": {"Vzz_1e21_V_per_m2": 0.67, "asymmetry": 0.0, "Vzz_axis": "along c (towards a neighbouring I)", "isotope": "197Au", "quadrupole_coupling_size_MHz": 8.89, "highest_NQR_line_MHz": 4.45}, "I1": {"Vzz_1e21_V_per_m2": -0.82, "asymmetry": 0.0, "isotope": "127I", "quadrupole_coupling_size_MHz": 13.6, "highest_NQR_line_MHz": 4.08}, "I2": {"Vzz_1e21_V_per_m2": -0.91, "asymmetry": 0.0, "isotope": "127I", "quadrupole_coupling_size_MHz": 15.2, "highest_NQR_line_MHz": 4.55}, "I3": {"Vzz_1e21_V_per_m2": -23.1, "asymmetry": 0.0, "isotope": "127I", "quadrupole_coupling_size_MHz": 385, "highest_NQR_line_MHz": 115}, "I4": {"Vzz_1e21_V_per_m2": -0.91, "asymmetry": 0.0, "isotope": "127I", "quadrupole_coupling_size_MHz": 15.1, "highest_NQR_line_MHz": 4.52}, "I5": {"Vzz_1e21_V_per_m2": 19.7, "asymmetry": 0.0, "isotope": "127I", "quadrupole_coupling_size_MHz": 327, "highest_NQR_line_MHz": 98.1}}}, "structure": {"cell": {"a": 4.527, "c": 54.523}, "sites": [["Li", "3a", 0, 0, 0], ["Li", "3a", 0, 0, 0.1997], ["Li", "3a", 0, 0, 0.3994], ["Li", "3a", 0, 0, 0.5999], ["Au", "3a", 0, 0, 0.7998], ["I", "3a", 0, 0, 0.0506], ["I", "3a", 0, 0, 0.2504], ["I", "3a", 0, 0, 0.4498], ["I", "3a", 0, 0, 0.6505], ["I", "3a", 0, 0, 0.8513]], "relaxed_in": "r²SCAN+rVV10", "starting_structure": "a calculated one from the Alexandria database"}, "ground_state": {"method": "r²SCAN+rVV10", "program": "dft", "energy_above_hull_meV_per_atom": 49, "magnetic_order": "none"}, "notes_on_the_results": {"notes": ["By Löwdin's projections in the DFT code, Au's d orbitals hold 9.91 electrons, and dxy + dx²−y² − (dxz + dyz)/2 − dz² is −0.01, with z along the axis of Vzz. These counts move charge from anions to cations, so they compare only between sites with like neighbours, and to about 0.03 electron. A positive imbalance makes Vzz more positive, but uneven p orbitals, which aren't counted, often outweigh it.", "At Li1 and Li4, Vzz is under 0.005 in size, and is counted as zero.", "The gradient at Au is less sure than the known error says. Those of linear gold(I) were 11 to 38% too small, and those of square-planar gold(III) up to 1.9 mm/s off, most of all where the measured one is near zero."]}, "run_times": {"this_property": ["r²SCAN+rVV10 single point with electric field gradients (10 atoms, 128 k-points): 35 s on 4 vCPUs (Intel Xeon).", "r²SCAN+rVV10 single point (10 atoms, 128 k-points): 51 s on 4 vCPUs (Intel Xeon).", "Together these used 5.7 vCPU-minutes."]}}